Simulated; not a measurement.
{"formula": "Ba3Fe2MoO9", "space_group": "P-3m1", "property": "electric field gradients and quadrupole couplings", "method": {"name": "r²SCAN+U (U = 2.5 eV on Fe and 2.7 eV on Mo)", "program": "dft", "known_error": "In our tests on 74 crystals, none a known magnet or with a U, 83 quadrupole couplings lay typically 10% from the measured ones, but small ones can be far off, and in four salts with nearly degenerate d orbitals Fe's Mössbauer splittings were mostly 1.6 to 3 times too large."}, "notes": ["The gradients are for atoms at rest. Vzz is the tensor's principal value of largest size. A coupling is the size of eQVzz/h, for the isotope's tabulated quadrupole moment Q (Stone, IAEA, INDC(NDS)-0833, 2021). A site's number counts its element's sites in the structure's order.", "The gradients are those of the magnetic state, whose order, uneven filling of the orbitals or slight distortion can give a site a gradient or an asymmetry that the structure's symmetry forbids. Where it makes a site's atoms differ, the largest is given. An NQR line leaves out the hyperfine field of that order, which would split it.", "The remaining notes are on the crystal's structure and ground state.", "In our tests on oxides, the gap in r²SCAN with a U missed measured ones by 0.5 eV on average, and was about as often too wide as too narrow.", "r²SCAN+U can choose the wrong magnetic order, or give one to a crystal that really has none."], "values": {"sites": {"Ba1": {"Vzz_1e21_V_per_m2": 3.67, "asymmetry": 0.0, "isotope": "137Ba", "quadrupole_coupling_size_MHz": 21.0, "highest_NQR_line_MHz": 10.5}, "Ba2": {"Vzz_1e21_V_per_m2": -1.23, "asymmetry": 0.0, "isotope": "137Ba", "quadrupole_coupling_size_MHz": 7.03, "highest_NQR_line_MHz": 3.52}, "Fe": {"Vzz_1e21_V_per_m2": 1.68, "asymmetry": 0.0}, "Mo": {"Vzz_1e21_V_per_m2": 0.45, "asymmetry": 0.0, "isotope": "95Mo", "quadrupole_coupling_size_MHz": 0.239, "highest_NQR_line_MHz": 0.072}, "O1": {"Vzz_1e21_V_per_m2": 6.52, "asymmetry": 0.04, "Vzz_axis": "towards a neighbouring Fe", "isotope": "17O", "quadrupole_coupling_size_MHz": 4.04, "highest_NQR_line_MHz": 1.21}, "O2": {"Vzz_1e21_V_per_m2": 3.17, "asymmetry": 0.03, "Vzz_axis": "towards a neighbouring Mo", "isotope": "17O", "quadrupole_coupling_size_MHz": 1.96, "highest_NQR_line_MHz": 0.588}}}, "structure": {"cell": {"a": 5.706, "c": 7.012}, "sites": [["Ba", "1a", 0, 0, 0], ["Ba", "2d", "1/3", "2/3", 0.3296], ["Fe", "2d", "1/3", "2/3", 0.8525], ["Mo", "1b", 0, 0, 0.5], ["O", "3e", 0.5, 0, 0], ["O", "6i", 0.1598, 0.8402, 0.658]], "relaxed_in": "r²SCAN+U (U = 2.5 eV on Fe and 2.7 eV on Mo)", "starting_structure": "a calculated one from the Alexandria database"}, "ground_state": {"method": "r²SCAN+U", "program": "dft", "energy_above_hull_meV_per_atom": 0, "magnetic_order": "antiferromagnetic"}, "notes_on_the_results": {"notes": ["By Löwdin's projections, O1's p orbital along the axis of Vzz holds 1.62 electrons, and the two across it 1.73 each on average; O2's p orbital along the axis of Vzz holds 1.62 electrons, and the two across it 1.66 each on average. These counts move charge from anions to cations, so they compare only between sites with like neighbours, and to about 0.03 electron. In our tests an imbalance of under 0.2 electron followed the gradient poorly."]}, "run_times": {"this_property": ["r²SCAN+U single point with electric field gradients (15 atoms, 243 k-points, spin-polarised): 23 s on 16 vCPUs (AMD EPYC).", "r²SCAN+U single point (15 atoms, 243 k-points, spin-polarised): 25 s on 16 vCPUs (AMD EPYC).", "Together these used 13 vCPU-minutes."]}}